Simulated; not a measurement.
{"reaction": "Se(iBu)2 → SeH(iBu) + Me2C=CH2", "what": "β-Hydride elimination from iBu in diisobutylselenium, in the gas", "ligands": {"iBu": "isobutyl"}, "about": "Each species is calculated as one uncharged molecule in vacuum, in its lowest form found, whatever its form in a real solid, liquid or vapour. Molecules are chosen to fill series, and some have never been made.", "series": ["β-Hydride elimination from iBu in M(iBu)2, in the gas", "β-Hydride elimination from X in SeX2, in the gas"], "method": {"program": "The DFT code, in Gaussian basis sets, with all electrons and scalar relativity (X2C).", "structures": "Shapes, conformers and spins were searched with the learned potential OrbMol-v2. The lowest few of each spin were then relaxed in PBE0-D3(BJ), which also gave the harmonic vibrations. That used x2c-TZVPPall on C and H, and the energies' basis on other atoms.", "energies": "Single points on those structures, each with a search for lower electronic states, in x2c-TZVPPall (quadruple zeta from K on) with added diffuse functions, and with no counterpoise correction. Open shells are unrestricted, and so is a singlet where that lowers it. Each species has the spin that is lowest in ωB97M-V, which is the main method. ωB97M(2) is a double hybrid.", "CCSD(T)": "On restricted Hartree–Fock orbitals, in x2c-TZVPPall, plus MP2's change on going to x2c-QZVPPall with added diffuse functions. Hf to Hg instead have cc-pwCVTZ-PP and cc-pwCVQZ-PP, with core potentials. The valence is correlated, with any shells just under it, and the rest is frozen. It isn't extrapolated to a complete basis.", "thermal_terms": "An ideal gas at 1 bar, of rigid rotors with PBE0-D3(BJ)'s unscaled harmonic vibrations. The entropy of modes under about 100 cm⁻¹ is damped by Grimme's formula. Only one conformer counts, so entropies and free energies of floppy molecules are rough. All the methods share these terms, and the spin–orbit shift.", "charges_and_bond_orders": "Intrinsic charges and spin populations come from the DFT code's own form of intrinsic atomic orbitals, and bond orders are Wiberg–Mayer indices in similar orbitals.", "spin_orbit_coupling": "Only degenerate radicals' first-order lowering is counted, from their PBE0 orbitals, or for a free atom from the DFT code's built-in PBE atom."}, "check_against_measurements": "This kind of step is unchecked, as the check had no such case. On 16 measured enthalpies of reductive elimination (of H2, CH4, SiH4 or a halogen, mostly from groups 13 and 14), ωB97M-V is off by a mean of 11 kJ/mol (3.7%), and passes the marks that were set beforehand.", "check_of_the_search": "Of 139 random reactions that were searched again, with 2.5 times the effort and other random starts, 0 of 263 species and 2 of 32 saddles came out over 4 kJ/mol lower. The largest fall in a barrier was 41 kJ/mol (13%). The reaction enthalpies moved by a mean of 0.1 kJ/mol (0.04%). That leaves out 1 whose repeat hadn't ended.", "products_less_reactants": {"enthalpy_at_298_K_kJ_per_mol": {"ωB97M-V": 74.5, "PBE0-D3(BJ)": 83.8, "r²SCAN-D4": 74.0, "ωB97M(2)": 78.6, "CCSD(T)": 76.2}, "agreement": "The 5 values agree on its sign. They span 10 kJ/mol, or 13% of ωB97M-V's.", "its_parts_kJ_per_mol": {"ωB97M-V electronic energy": 91.0, "spin–orbit shift": 0.0, "PBE0-D3(BJ) zero-point energy": -18.5, "heating to 298 K": 2.0}, "PBE0-D3(BJ)_entropy_at_298_K_J_per_mol_K": 189, "ωB97M-V_Gibbs_energy_at_1_bar_kJ_per_mol": {"298 K": 18, "500 K": -23, "700 K": -64}, "D3(BJ)_dispersion's_part_of_PBE0's_value_kJ_per_mol": 15.1}, "barrier": {"path": "One step, in the reactant's spin, in which a hydrogen moves from the ligand's β carbon to the centre, through a four-membered ring. No other mechanism was searched, and one may be faster.", "search": "It's the lowest found in 32 tries with the learned potential OrbMol-v2, refined in PBE0-D3(BJ). It was followed downhill to both sides in PBE0-D3(BJ) too.", "check_against_measurements": "This reaction counts as unchecked, as the check had too few cases like it. A check on 9 measured activation energies (of β-hydride elimination from alkyls of B, Al and Ga, and of the decay of SiH4, Si2H6 and GeH4) missed its marks, as only 5 gave a saddle in PBE0. With ωB97M-V added for such saddles, 9 of the same cases give one, and ωB97M-V is off by a mean of 10 kJ/mol (6.3%), and most on Si2H6, whose saddle lies under its products. Its changes between like molecules are 83% off, and too few are clear for a verdict.", "from_the_separate_reactants_to_the_saddle_without_tunnelling": {"enthalpy_at_298_K_kJ_per_mol": {"ωB97M-V": 288.6, "PBE0-D3(BJ)": 266.9, "r²SCAN-D4": 249.5, "ωB97M(2)": 288.5, "CCSD(T)": 277.6}, "agreement": "The 5 values agree on its sign. They span 39 kJ/mol, or 14% of ωB97M-V's.", "its_parts_kJ_per_mol": {"ωB97M-V electronic energy": 309.6, "spin–orbit shift": 0.0, "PBE0-D3(BJ) zero-point energy": -23.0, "heating to 298 K": 1.9}, "PBE0-D3(BJ)_entropy_at_298_K_J_per_mol_K": 19, "ωB97M-V_Gibbs_energy_at_1_bar_kJ_per_mol": {"298 K": 283, "500 K": 279, "700 K": 275}, "D3(BJ)_dispersion's_part_of_PBE0's_value_kJ_per_mol": -0.7}, "saddle_in_PBE0-D3(BJ)": {"imaginary_wavenumber_cm⁻¹": 1782, "breaking": [{"bond": "C–H", "length_Å": 1.293, "order": 0.46}, {"bond": "Se–C", "length_Å": 2.768, "order": 0.5}], "forming": [{"bond": "Se–H", "length_Å": 1.942, "order": 0.36}], "moving_hydrogen's_intrinsic_charge_e": 0.22, "centre's_intrinsic_charge_e": -0.26, "atoms_Å": "Se 0.000 0.000 0.000; C 2.995 2.951 -0.824; C 1.608 2.322 -0.782; C 0.909 2.471 -2.123; C 1.719 0.865 -0.355; H 3.628 2.447 -1.561; H 3.493 2.884 0.146; H 2.940 4.006 -1.102; H 1.013 2.843 -0.024; H -0.093 2.039 -2.096; H 0.820 3.522 -2.405; H 1.479 1.967 -2.910; H 2.289 0.789 0.572; H 2.254 0.293 -1.120; C 2.156 -2.611 -2.152; C 0.689 -2.397 -1.870; C -0.108 -3.635 -1.535; C 0.026 -1.305 -2.441; H 2.664 -3.033 -1.283; H 2.290 -3.312 -2.981; H 2.658 -1.679 -2.415; H 0.601 -1.657 -0.814; H 0.370 -4.195 -0.729; H -0.183 -4.300 -2.400; H -1.119 -3.381 -1.213; H -1.054 -1.255 -2.489; H 0.568 -0.487 -2.900"}}, "rates": {"method": "Transition-state theory for this one path, with no tunnelling or recrossing. It's capped where the step or its reverse would outrun the collisions of hard spheres 5 Å across. It's the forward rate alone, in the high-pressure limit, so a small molecule at a reactor's pressure can be far slower, and a surface far faster. The rates aren't checked against measurements, and an error of 10 kJ/mol changes one 8-fold at 300 °C. The methods share their entropies, whose error can be tenfold too, and isn't in the spread.", "200 °C": {"log10_of_the_rate_per_s": {"ωB97M-V": -17.9, "PBE0-D3(BJ)": -15.5, "r²SCAN-D4": -13.6, "ωB97M(2)": -17.9, "CCSD(T)": -16.7}, "spread_across_methods_in_powers_of_ten": 4.3, "in_ωB97M-V": {"set_by": "the saddle", "ΔH_kJ_per_mol": 290, "log10_of_the_prefactor_of_exp(−ΔH/RT)_per_s": 14.1}}, "300 °C": {"log10_of_the_rate_per_s": {"ωB97M-V": -12.2, "PBE0-D3(BJ)": -10.3, "r²SCAN-D4": -8.7, "ωB97M(2)": -12.2, "CCSD(T)": -11.2}, "spread_across_methods_in_powers_of_ten": 3.6, "in_ωB97M-V": {"set_by": "the saddle", "ΔH_kJ_per_mol": 290, "log10_of_the_prefactor_of_exp(−ΔH/RT)_per_s": 14.2}}, "400 °C": {"log10_of_the_rate_per_s": {"ωB97M-V": -8.2, "PBE0-D3(BJ)": -6.6, "r²SCAN-D4": -5.2, "ωB97M(2)": -8.2, "CCSD(T)": -7.4}, "spread_across_methods_in_powers_of_ten": 3.0, "in_ωB97M-V": {"set_by": "the saddle", "ΔH_kJ_per_mol": 290, "log10_of_the_prefactor_of_exp(−ΔH/RT)_per_s": 14.3}}}, "species": [{"species": "Se(iBu)2", "name": "diisobutylselenium", "formula": "C8H18Se", "spin": "singlet", "starts_relaxed": {"by the learned potential": 32, "by DFT, until clearly higher": 3}, "in_PBE0-D3(BJ)": {"bonds_to_the_centre": [{"ligand": "iBu", "count": 2, "distances_Å": {"Se–C": 1.951}, "bond_order": 0.99, "relaxed_force_constant_N_per_m": 248, "ligand's_intrinsic_charge_e": -0.06}], "angles_degrees": {"C–Se–C": [97]}, "centre's_charge_e": {"intrinsic": 0.12, "Bader": 0.14}, "dipole_moment_D": 1.63, "highest_filled_level_eV": -5.96, "orbital_gap_eV": 5.71, "zero_point_energy_kJ_per_mol": 642.9, "entropy_at_298_K_J_per_mol_K": 461, "strongest_harmonic_infrared_bands_[cm⁻¹,km/mol]": [[3037, 118], [3063, 35], [3110, 65], [3118, 119], [3129, 37]], "atoms_Å": "Se 0.000 0.000 0.000; C 1.098 3.235 -0.064; C 2.073 2.079 -0.209; C 3.480 2.494 0.205; C 1.638 0.869 0.606; H 1.067 3.581 0.973; H 0.089 2.936 -0.352; H 1.397 4.080 -0.688; H 2.104 1.785 -1.264; H 4.195 1.680 0.064; H 3.823 3.350 -0.379; H 3.503 2.781 1.260; H 1.439 1.155 1.642; H 2.418 0.106 0.627; C 2.319 -2.701 -2.387; C 1.559 -2.209 -1.161; C 0.657 -3.298 -0.606; C 0.775 -0.954 -1.516; H 2.905 -3.592 -2.153; H 1.627 -2.961 -3.192; H 3.002 -1.938 -2.767; H 2.293 -1.945 -0.391; H 1.235 -4.176 -0.314; H -0.070 -3.613 -1.361; H 0.107 -2.944 0.268; H -0.072 -1.200 -2.161; H 1.396 -0.239 -2.058"}}, {"species": "SeH(iBu)", "name": "hydrido(isobutyl)selenium", "formula": "C4H10Se", "spin": "singlet", "starts_relaxed": {"by the learned potential": 32, "by DFT, until clearly higher": 3}, "in_PBE0-D3(BJ)": {"bonds_to_the_centre": [{"ligand": "H", "count": 1, "distances_Å": {"Se–H": 1.466}, "bond_order": 0.98, "relaxed_force_constant_N_per_m": 344, "ligand's_intrinsic_charge_e": 0.06}, {"ligand": "iBu", "count": 1, "distances_Å": {"Se–C": 1.957}, "bond_order": 1.0, "relaxed_force_constant_N_per_m": 242, "ligand's_intrinsic_charge_e": -0.03}], "angles_degrees": {"C–Se–H": [95]}, "centre's_charge_e": {"intrinsic": -0.04, "Bader": 0.15}, "dipole_moment_D": 1.55, "highest_filled_level_eV": -6.44, "orbital_gap_eV": 6.08, "zero_point_energy_kJ_per_mol": 341.2, "entropy_at_298_K_J_per_mol_K": 361, "strongest_harmonic_infrared_bands_[cm⁻¹,km/mol]": [[3036, 26], [3041, 29], [3112, 48], [3120, 29], [3133, 28]], "atoms_Å": "Se 0.000 0.000 0.000; H 0.201 1.443 -0.170; C -3.819 0.587 -1.875; C -2.794 0.592 -0.747; C -3.362 -0.053 0.506; C -1.525 -0.098 -1.222; H -4.090 -0.438 -2.146; H -4.733 1.101 -1.573; H -3.434 1.080 -2.770; H -2.543 1.633 -0.518; H -4.253 0.478 0.847; H -3.649 -1.090 0.306; H -2.632 -0.054 1.316; H -1.195 0.296 -2.183; H -1.693 -1.171 -1.349"}}, {"species": "Me2C=CH2", "name": "isobutene", "formula": "C4H8", "smiles": "C=C(C)C", "spin": "singlet"}], "run_times": ["search over shapes, conformers and spins, with the learned potential OrbMol-v2, 3 runs (12 to 27 atoms): 18 to 146 s each on 4 vCPUs (AMD EPYC, Intel Xeon).", "PBE0-D3(BJ) relaxations and vibrations, in the DFT code (27 atoms): 171 s on 16 vCPUs (AMD EPYC).", "single points in four functionals, with PBE0's charges and bond orders, in the DFT code, 2 runs (27 atoms): 107 to 288 s each on 16 vCPUs (AMD EPYC).", "PBE0-D3(BJ) relaxations and vibrations, in the DFT code, 2 runs (12 to 15 atoms): 16 to 206 s each on 4 vCPUs (AMD EPYC).", "single points in four functionals, with PBE0's charges and bond orders, in the DFT code, 2 runs (12 to 15 atoms): 53 to 100 s each on 4 vCPUs (AMD EPYC).", "CCSD(T) in a triple-zeta basis, and MP2 in a quadruple-zeta one, in the DFT code, 2 runs (27 atoms): 32 to 33 s each on one H200.", "CCSD(T) in a triple-zeta basis, and MP2 in a quadruple-zeta one, in the DFT code (15 atoms): 72 s on 16 vCPUs (AMD EPYC).", "CCSD(T) in a triple-zeta basis, and MP2 in a quadruple-zeta one, in the DFT code (12 atoms): 16 s on 8 vCPUs (AMD EPYC).", "search for the saddle point, with the learned potential OrbMol-v2 (27 atoms): 1,176 s on 4 vCPUs (AMD EPYC).", "PBE0-D3(BJ) saddle search and vibrations, in the DFT code (27 atoms): 402 s on 16 vCPUs (AMD EPYC)."]}